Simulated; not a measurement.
{"formula": "Pd5In2Al", "space_group": "Pbam", "property": "electric field gradients and quadrupole couplings", "method": {"name": "r²SCAN", "program": "our DFT code", "known_error": "In our tests on 74 crystals, 83 quadrupole couplings of various elements lay typically 10% from the measured ones, and within 25% four times in five, though small ones can be far off."}, "notes": ["The gradients are for atoms at rest. Vzz is the tensor's principal value of largest size. A coupling is the size of eQVzz/h, for the isotope's tabulated quadrupole moment Q (Stone, IAEA, INDC(NDS)-0833, 2021). A site's number counts its element's sites in the structure's order.", "Spin–orbit coupling is left out, which can move the gradients at and beside In. In our tests it moved some heavy elements' by next to nothing, and Bi's in Bi₂Se₃ by over half."], "caution": "Some of these results are doubtful; see the notes after them.", "values": {"sites": {"Pd1": {"Vzz_1e21_V_per_m2": -6.22, "asymmetry": 0.69, "isotope": "105Pd", "quadrupole_coupling_size_MHz": 99.3, "highest_NQR_line_MHz": 27.7}, "Pd2": {"Vzz_1e21_V_per_m2": -5.96, "asymmetry": 0.31, "isotope": "105Pd", "quadrupole_coupling_size_MHz": 95.1, "highest_NQR_line_MHz": 28.0}, "Pd3": {"Vzz_1e21_V_per_m2": -2.32, "asymmetry": 0.23, "isotope": "105Pd", "quadrupole_coupling_size_MHz": 37.0, "highest_NQR_line_MHz": 11.0}, "In": {"Vzz_1e21_V_per_m2": 3.2, "asymmetry": 0.58, "isotope": "115In", "quadrupole_coupling_size_MHz": 59.8, "highest_NQR_line_MHz": 9.68}, "Al": {"Vzz_1e21_V_per_m2": 2.05, "asymmetry": 0.37, "Vzz_axis": "at 79° to its shortest bond (to Pd)", "isotope": "27Al", "quadrupole_coupling_size_MHz": 7.27, "highest_NQR_line_MHz": 2.13}}}, "structure": {"cell": {"a": 5.561, "b": 10.924, "c": 4.193}, "sites": [["Pd", "2a", 0, 0, 0], ["Pd", "4g", 0.0689, 0.2662, 0], ["Pd", "4h", 0.1806, 0.5991, 0.5], ["In", "4h", 0.1672, 0.8554, 0.5], ["Al", "2c", 0, 0.5, 0]], "relaxed_in": "r²SCAN", "starting_structure": "a calculated one from the Alexandria database"}, "ground_state": {"method": "r²SCAN", "program": "our DFT code", "energy_above_hull_meV_per_atom": 4, "magnetic_order": "none"}, "notes_on_the_results": {"notes": ["By Löwdin's projections, Al's p orbital along the axis of Vzz holds 0.65 electrons, and the two across it 0.76 each on average. These counts move charge from anions to cations, so they compare only between sites with like neighbours, and to about 0.03 electron. In our tests an imbalance of under 0.2 electron followed the gradient poorly.", "The gradient at Pd1, Pd2 and Pd3 is what is left of large parts that cancel. In our repeats of gradients over 0.3 × 10²¹ V/m² that passed our other checks, our DFT code's and VASP's sizes differed by over a quarter at 3 of 36 sites of Pd and 12 of 55 of Pt.", "At Pd1, Pd2, Pd3 and In, a coarser mesh of k-points may change the gradient by up to a quarter, or by 0.04 × 10²¹ V/m² where it is small."]}, "run_times": {"this_property": ["Our DFT code, r²SCAN single point with electric field gradients, 2 runs (16 atoms): 21 s (378 k-points) and 29 s (704 k-points) on 16 vCPUs.", "Our DFT code, r²SCAN single point (16 atoms, 378 k-points): 19 s on 16 vCPUs (AMD EPYC).", "Together these used 18 vCPU-minutes."]}}